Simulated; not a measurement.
{"formula": "La6NiRh2", "space_group": "P2_1/c", "property": "relaxed structure and formation energy", "method": {"name": "r²SCAN", "program": "dft", "known_error": "On alloys and other crystals with few anions or none in our tests, it missed measured formation enthalpies by 0.05 eV per atom and volumes by 1.5% on average. Its competing phases and elements may have used any of our builds. Put on one zero, their energies agreed within 0.13 meV per atom in nine of ten, but about one magnetic run in fifty ended in another state."}, "notes": ["A learned potential took the relaxation's first steps, and DFT finished it. No distortion of lower symmetry was looked for, except any that an order of spins or orbitals brings, so the crystal may be unstable against one.", "The hull is built from a list of measured and predicted phases of these elements, in the same method. Most of those were relaxed by a learned potential and then loosely by DFT, which in a few left the potential's cell as it was.", "In our tests the cohesive energies of 22 transition metals missed by 0.4 eV per atom on average, and a compound carries its elements' errors in proportion.", "The states at the Fermi level are averaged over about 0.1 eV.", "A label such as La1 counts that element's sites, in the structure's order.", "The formation energy is relative to double hcp La, ferromagnetic fcc Ni and fcc Rh.", "Our list of phases has no other structure of this formula, so none was compared."], "caution": "Some of these results are doubtful; see the notes after them.", "values": {"formation_energy_eV_per_atom": -0.442, "energy_above_hull_meV_per_atom": 44, "cohesive_energy_eV_per_atom": 4.79, "band_gap_eV": 0.0, "states_at_fermi_level_per_eV_per_atom": 1.05, "unenhanced_sommerfeld_coefficient_mJ_per_K2_per_mol_of_atoms": 2.48, "density_g_per_cm3": 6.75, "volume_Å3_per_atom": 30.0, "magnetic_order": "ferromagnetic", "kind_of_order_is_decided_in_this_method": false, "net_moment_μB_per_formula_unit": 0.78, "dimensions_of_bonding": 3, "is_polar": false, "nearest_neighbours_Å": {"La–Ni": 2.68, "La–Rh": 2.84}, "neighbours": {"La1": "2 Rh at 2.84 and 2.92 Å, 1 Ni at 2.88 Å and 11 La at 3.87 to 4.19 Å", "La2": "2 Rh at 2.86 and 3.15 Å, 1 Ni at 2.87 Å and 11 La at 3.70 to 4.09 Å", "La3": "1 Ni at 2.68 Å, 3 Rh (1 at 2.86, 1 at 3.31 and 1 at 3.32 Å) and 9 La at 3.70 to 4.03 Å", "Ni": "6 La (2 at 2.68, 2 at 2.87 and 2 at 2.88 Å) [octahedron, angles 87 to 93°]", "Rh": "7 La at 2.84 to 3.32 Å"}, "lowest_mixture_of_other_formulas": [{"formula": "La7Rh3", "space_group": "P6_3mc", "share_of_atoms": 0.741, "formation_energy_eV_per_atom": -0.572, "structure_is_from": "the Materials Project"}, {"formula": "LaNi", "space_group": "Cmcm", "share_of_atoms": 0.167, "formation_energy_eV_per_atom": -0.264, "structure_is_from": "the Materials Project"}, {"formula": "La7Ni3", "space_group": "P6_3mc", "share_of_atoms": 0.093, "formation_energy_eV_per_atom": -0.2, "structure_is_from": "the Materials Project"}], "energy_above_that_mixture_meV_per_atom": 44}, "structure": {"cell": {"a": 6.868, "b": 7.419, "c": 12.339, "beta": 120.81}, "sites": [["La", "4e", 0.0814, 0.0609, 0.2502], ["La", "4e", 0.2652, 0.6765, 0.0843], ["La", "4e", 0.3871, 0.1747, 0.0669], ["Ni", "2a", 0, 0, 0], ["Rh", "4e", 0.3271, 0.1156, 0.7847]], "relaxed_in": "r²SCAN", "before_relaxation": {"source": "a calculated one from the Alexandria database", "space_group": "P2_1/c", "cell": {"a": 6.853, "b": 7.478, "c": 12.239, "beta": 121.09}, "sites": [["La", "4e", 0.0857, 0.0567, 0.2518], ["La", "4e", 0.2541, 0.675, 0.0796], ["La", "4e", 0.3958, 0.178, 0.0684], ["Ni", "2a", 0, 0, 0], ["Rh", "4e", 0.328, 0.1162, 0.7799]]}}, "notes_on_the_results": {"notes": ["The relaxed crystal is itself among the listed phases, one from Alexandria.", "The magnetic order is undecided, since a rougher run with opposed spins, which are slight within the atomic spheres, ended near or below parallel spins and wasn't followed up. DFT often gives a metal weak moments that the real one lacks, so this one's may not be real."]}, "run_times": {"relaxation_and_ground_state": ["The learned potential PET-OMat, first guess at the structure, which DFT may not use (18 atoms): 9 s on 4 vCPUs (Intel Xeon).", "r²SCAN single point (18 atoms, 24 k-points, spin-polarised): 50 s on 4 vCPUs (AMD EPYC).", "r²SCAN single point, 12 runs (18 atoms): from 19 s (60 k-points, light settings) to 2.1 min (60 k-points, spin-polarised, light settings) on 16 vCPUs, summing to 14 min.", "r²SCAN relaxation (18 atoms, 72 k-points, spin-polarised, 7 steps): 3.6 min on 16 vCPUs (Intel Xeon).", "r²SCAN single point with band energies (18 atoms, 168 k-points, bands at 159 k-points, spin-polarised): 7.0 min on 16 vCPUs (Intel Xeon).", "Together these used 6.5 vCPU-hours."]}}